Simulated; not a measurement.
{"film": "amorphous In–Ga oxide (In:Ga = 2:1)", "defect": "a proton", "series": "Protons in whole cells of amorphous In–Ga–Zn oxides, from film to film", "method": "Plane-wave PAW DFT in our DFT code, at the one k-point (¼, ¼, ¼) and at the film's own fixed lattice. r²SCAN found the structures, with the middle of a smooth cutoff at 330 eV in the searches and then at 540 eV. HSE06, DD-PBE0 and HISS are single points at those structures, at 510 eV. DD-PBE0 has 1/ε∞ = 0.259 of exact exchange, by the film's calculated ε∞, and HISS is a double range-separated hybrid. An even number of electrons was relaxed without spin, and then tested for a lower magnetic state in r²SCAN, but not in the hybrids. \"HSE06, relaxed\" has each structure converged again in HSE06. The search alone was at the k-point (½, ½, ½). A site is named by the metals about its O in the perfect film. The proton was relaxed from three starts on every O, and from more on the lower ones, with no anneal of the film. The hydride was relaxed in holes throughout the cell, and again about the lowest. A minimum or a hop wasn't kept if its atoms that move over 0.5 Å are 20 or more, and form a chain across the cell, and so join their own images. A glass can relax for good when it's disturbed. So at low or limiting minima the defect was undone and the film relaxed, and any gain of over 0.05 eV was added back there, and at each minimum that is nearer to that film than to the first. That test can miss a gain, so a low site may still owe some of its depth to one. It can also find a gain that a form hadn't taken, which puts that form too high. At −1, H was also searched throughout the cell as a hydroxyl beside two electrons that metals trap, mostly by drawing two metals together as the O between them made way. That search was at (¼, ¼, ¼), and passed over any form whose undoing left the glass itself lower. Each such form has its own correction for images. It had no hops, so how fast it arises is unknown. Hops between those minima were then tried in rounds, the likeliest to carry the flow first, by nudged elastic bands or from guessed saddles, and each saddle was converged and relaxed down both sides. It gets the lesser of their gains, and lies no lower than either. A converged elastic band also joins its own ends, at its top, and a low one that failed to was run longer, with twice the images. A band can step over a narrow saddle or a gain, or pass through a minimum or a hop that spans the cell, and so may join its ends too low. The search paired only minima whose O lie within 3.5 Å in the perfect film, and tried at most two hops between two O. But the film can shift two O together, so a last stage also allowed pairs whose O lie further apart, and any hop that was guessed to be low. It tried those that were likely to lower the way across, in up to six rounds. The long-range barrier is the top of the lowest way that was found from a site to its own periodic image, over the cell's lowest site, without the zero-point energy. The diffusivity D is that of one defect in equilibrium on the whole periodic network, as the mean of three axes. The search aims at the lowest way in any direction, so D is often that of one channel, which repeats from cell to cell. Rates are from harmonic transition-state theory with quantum modes and no thermal expansion, times Skodje and Truhlar's tunnelling factor for a parabolic barrier. A prefactor is one saddle's rate divided by exp(−barrier/kT), so it includes the zero-point energy, which the barrier leaves out. Every method's rate has r²SCAN's prefactor, in which any other mode within 15 cm⁻¹ of zero counts as 15. The modes are the whole cell's, at the search's settings. A site's share of the time includes its vibrations' free energy, and a rate from the lowest site counts only for that site's share. Only the sites and saddles that matter most were converged at 540 eV, and have their own hybrids and modes. The rest keep the search's energies, moved as those moved on average, though a hybrid can reorder them by a few tenths of an eV. A linear fit of ours, of the hybrids' energies to interatomic distances, then picked any further minima of charge +1 that a hybrid might put under the lowest, and up to three of those were converged too. One was passed over if it lay in another relaxed film, or if its own or a neighbour's undoing showed a gain in r²SCAN, or by that fit one of over half its depth in a hybrid. No value is the fit's. It also picked saddles to converge, where their assumed heights made a hybrid's way across seem too low or too high. A step's free energy is never taken as lower than that of either end. Where unconverged minima more than halved D in that way, the weightiest were converged too. A missed hop would make D too low, and a missed deeper site too high. A real film also has rarer and deeper sites than one cell, and other defects that trap, so fewer defects should move more slowly there. A formation energy has the Fermi level at the same method's conduction edge, with the atoms at rest, counts O from ½O₂ and H from ½H₂, and has Kumagai and Oba's correction for a charge's images, as the mean over the cell's converged structures at that charge. The level is the Fermi level at which the lowest forms that were found at the two charges tie, wherever they lie in the cell. It's counted from that edge, so one in the gap is negative. D at the edge is for the Fermi level at the conduction edge, if the proton freely becomes the cell's lowest hydride or, where that was searched, its lowest hydroxyl beside two trapped electrons, which are assumed not to move. It counts H's own three modes in each. A hydride can in fact hop, which may raise it by several decades where the (+1/−1) level is in the gap, while a lower form at −1 would lower it. In, Ga and Zn count as bonded to O within 2.65, 2.35 and 2.5 Å, and to H within 2.45, 2.2 and 2.25. A bond to O is broken or made if it passes that by 0.15 Å on both sides.", "film's_making": "The film is modelled by 8 cubic, periodic and stoichiometric cells of 180 atoms, with no surface and no hydrogen of their own. A learned potential cooled each from a melt, at 10 K/ps from 1,900 to 700 K, at no pressure. r²SCAN relaxed the cells to zero pressure, though a cube keeps a shear stress of about 1 GPa, and aged them: it put a vacancy (neutral, and +2) or a proton at each O, or a hydride beside each metal atom, relaxed, undid that and relaxed again, and kept any form that was over 0.04 eV lower with no O–O or metal–metal bond. A wider search can still find lower ones. A sputtered or ALD film isn't made so, and its structure may differ.", "known_errors": "In six cells of different compositions, r²SCAN's search went on with more starts at every O and about 70% more hops, but within its limits on which minima it pairs. That moved the barrier by at most 0.04 eV (3%), and D at 300 °C by at most 0.4 of a decade. An anneal by a learned potential, of 32 ps at up to 900 K, then led to a deeper site in two, by 0.12 and 0.18 eV (9 and 15% of the barrier, and about a decade in D), or in all six, by up to 0.5, if changes that span the cell count. In 14 cells the lowest site and the two weightiest saddles were converged again in a cell eight times as large, in r²SCAN at the lower cutoff and with no new search. The heights of 27 saddles moved by 0.12 eV (root mean square; 9% of the mean barrier), and by up to 0.3, while 1 didn't converge. None of those cells was of lowered density. Some of a site's depth in a hybrid may be a gain of the film's that r²SCAN lacks. The remaining tests were of single hops in such films. At the full cutoff and with opposite finite differences, 12 hops' r²SCAN prefactors moved by 0.08 of a decade (root mean square; 20%), but the harmonic approximation itself wasn't tested. At the same structures, 31 r²SCAN barriers differed in VASP by 0.05 eV (root mean square; 6%). Against the RPA at the same structures, 36 barriers of defects with H were on average 12% lower in r²SCAN, and 7 to 8% in HSE06 and DD-PBE0, while HISS's scattered by 12%. For 24 of bare vacancies, the root mean square difference was 5% in HSE06 and DD-PBE0, 10% in r²SCAN and 14% in HISS.", "lab_check": "For H⁺ in crystalline In₂O₃, HSE06's diffusivity at 450 °C was 6 times the measured one, within our bar of 30 times, but its activation energy was 44% (0.21 eV) too high, which misses our bar of 25%. In amorphous InGaZnO₄, HSE06's diffusivity (a geometric mean of eight cells) was off from four measured ones by a factor of 12 (from the logarithms' root mean square), within the bar of 30, being about 12 times too low at 100 °C and 19 times too high at 400. Its activation energy was 54% (0.44 eV) over the slope through those four, which misses the bar of 25%, and the other methods' were 46 to 68% over. The search was widened after the first comparison, in which HSE06 had a factor of 14 and 61%. The four are from one study, by way of a later paper's figure, of films rich in H whose ratio we took to be 1:1:1, and don't lie on one line: deuterium's slope up to 200 °C is 0.89 eV, and H's from 300 °C is 1.29. In crystalline ZnO, where we set no bar as measured slopes disagree, HSE06's diffusivity at 300 °C was about 85 times two measured ones, which traps may lower. Models of films' anneals and transistors' drift that were built on like calculations have missed their tests against measurements.", "cell": {"name": "cell 3", "atoms": "In48 Ga24 O108", "side_Å": 13.19, "film's_density_g/cm³": 6.44, "defects_per_cm³": "4e+20"}, "search": "480 relaxations and 391 tried hops (31 of them in the last stage) gave 351 minima and 297 saddles that were kept. Of those, 7 sites and 21 tops were converged at 540 eV and kept, which in r²SCAN at 300 °C have 99% of the defect's time and 97% of the resistance. The main ones are given.", "lowest_sites": [{"site": "O 173 (In3)", "hydrogen": [{"nearest_O_Å": 1.02, "next_O_Å": 1.54, "between_those_O_Å": 2.55, "nearest_O's_metals": "In at 2.17 Å (6 O), In at 2.20 Å (6 O), In at 2.44 Å (6 O)", "Bader_charge_e": 0.63}], "film's_change": {"furthest_move": "O by 0.52 Å", "move_over_0.5_Å": "1 O"}, "over_the_lowest_eV": {"r²SCAN": 0.0, "HSE06": 0.0, "DD-PBE0": 0.0, "HISS": 0.0, "HSE06, relaxed": 0.0}, "share_of_the_defect's_time_in_r²SCAN": {"100 °C": "90%", "400 °C": "72%"}}, {"site": "O 171 (In3Ga)", "hydrogen": [{"nearest_O_Å": 0.969, "next_O_Å": 2.3, "between_those_O_Å": 2.66, "nearest_O's_metals": "In at 2.03 Å (4 O), In at 2.17 Å (6 O)", "Bader_charge_e": 0.58}], "film's_change": {"furthest_move": "Ga by 1.24 Å", "move_over_0.5_Å": "2 Ga, 5 O and 1 In", "bonds_broken": "3 In–O and 3 Ga–O", "bonds_made": "2 In–O and 4 Ga–O"}, "over_the_lowest_eV": {"r²SCAN": 0.12, "HSE06": 0.12, "DD-PBE0": 0.12, "HISS": 0.11, "HSE06, relaxed": 0.12}, "share_of_the_defect's_time_in_r²SCAN": {"100 °C": "0%", "400 °C": "0%"}}], "lowest_way_across_in_r²SCAN": {"steps": 16, "sites": "O 175 (In3), O 109 (InGa2), O 160 (In3), O 124 (In2Ga), O 173 (In3), O 132 (In2Ga), O 133 (InGa2), O 156 (In3Ga), O 128 (In2Ga), O 175 (In3)"}, "limiting_steps": [{"step": "the proton moves to another O", "top": "a saddle", "sites": ["In2Ga", "In3"], "H_moves_Å": 2.29, "film's_change": {"furthest_move": "Ga by 1.09 Å", "move_over_0.5_Å": "1 Ga and 1 O", "bonds_broken": "1 Ga–O", "bonds_made": "2 Ga–O"}, "hydrogen": [{"nearest_O_Å": 1.129, "next_O_Å": 1.34, "between_those_O_Å": 2.38, "nearest_O's_metals": "In at 2.09 Å (5 O), In at 2.11 Å (5 O), In at 2.33 Å (5 O)", "Bader_charge_e": 0.6}], "atoms_within_3.5_Å_of_the_moving_H_xyz": "H 0.00 0.00 0.00; O 0.47 -1.00 -0.24; O 0.03 1.15 0.68; In 1.99 0.58 0.53; O -1.86 -0.74 1.53; Ga -2.51 0.22 0.06; In -0.38 -2.20 1.28; O -2.01 1.56 -1.06; In -0.50 2.86 -0.34; O -2.39 -1.32 -1.06; In 0.78 -1.98 -2.06; O 1.97 0.66 -2.12; O -0.47 -0.56 -3.40", "imaginary_wavenumber_cm⁻¹": 639, "over_the_lowest_site_eV": {"r²SCAN": 1.34, "HSE06": 1.36, "DD-PBE0": 1.36, "HISS": 1.42, "HSE06, relaxed": 1.36}, "prefactor_from_r²SCAN's_lowest_site_THz": {"100 °C": 250.0, "200 °C": 140.0, "300 °C": 100.0, "400 °C": 83.0}, "share_of_the_network's_resistance_in_r²SCAN": {"100 °C": "91%", "400 °C": "47%"}, "sets_the_barrier_in": ["r²SCAN", "HSE06", "HSE06, relaxed"]}, {"step": "the proton moves to another O", "top": "a saddle", "sites": ["InGa2", "In3"], "H_moves_Å": 2.42, "film's_change": {"furthest_move": "O by 0.38 Å"}, "hydrogen": [{"nearest_O_Å": 1.174, "next_O_Å": 1.29, "between_those_O_Å": 2.45, "nearest_O's_metals": "In at 2.10 Å (5 O), In at 2.16 Å (5 O), In at 2.28 Å (6 O)", "Bader_charge_e": 0.61}], "atoms_within_3.5_Å_of_the_moving_H_xyz": "H 0.00 0.00 0.00; O 1.12 -0.01 0.34; O -1.23 -0.17 -0.33; Ga -1.67 1.36 0.81; In 0.51 -1.16 2.06; O -0.87 0.40 2.25; In 1.76 -0.98 -1.42; Ga -1.38 0.09 -2.17; O -0.95 2.58 -0.35; O 0.45 0.45 -2.71; In 2.57 1.56 1.14; O -0.07 -2.95 1.29; O 0.88 2.63 1.94", "imaginary_wavenumber_cm⁻¹": 817, "over_the_lowest_site_eV": {"r²SCAN": 1.25, "HSE06": 1.35, "DD-PBE0": 1.36, "HISS": 1.54, "HSE06, relaxed": 1.31}, "prefactor_from_r²SCAN's_lowest_site_THz": {"100 °C": 270.0, "200 °C": 120.0, "300 °C": 76.0, "400 °C": 56.0}, "share_of_the_network's_resistance_in_r²SCAN": {"100 °C": "5%", "400 °C": "15%"}, "sets_the_barrier_in": ["HISS"]}, {"step": "the proton moves to another O", "top": "a saddle", "sites": ["In2Ga", "In2Ga"], "H_moves_Å": 1.52, "film's_change": {"furthest_move": "O by 0.58 Å", "move_over_0.5_Å": "2 O", "bonds_broken": "3 In–O", "bonds_made": "2 In–O"}, "hydrogen": [{"nearest_O_Å": 1.112, "next_O_Å": 1.39, "between_those_O_Å": 2.43, "nearest_O's_metals": "In at 2.12 Å (5 O), In at 2.14 Å (5 O), In at 2.28 Å (5 O)", "Bader_charge_e": 0.6}], "atoms_within_3.5_Å_of_the_moving_H_xyz": "H 0.00 0.00 0.00; O -1.10 0.13 -0.06; O 1.29 0.49 0.14; In -0.16 2.00 0.83; In -1.13 -0.76 -1.99; O -0.12 -2.46 -0.62; Ga 1.80 0.96 -1.63; O -0.18 -1.61 2.10; O 0.08 1.92 -1.91; In -2.16 -0.95 1.46; O 0.92 -0.85 -2.49; Ga 1.11 -0.40 2.60; O 0.47 1.34 2.76; Ga 1.47 -2.32 -1.45", "imaginary_wavenumber_cm⁻¹": 398, "over_the_lowest_site_eV": {"r²SCAN": 1.48, "HSE06": 1.53, "DD-PBE0": 1.54, "HISS": 1.65, "HSE06, relaxed": 1.52}, "prefactor_from_r²SCAN's_lowest_site_THz": {"100 °C": 220.0, "200 °C": 140.0, "300 °C": 110.0, "400 °C": 88.0}, "share_of_the_network's_resistance_in_r²SCAN": {"100 °C": "2%", "400 °C": "8%"}}, {"step": "the proton moves to another O", "top": "a saddle", "sites": ["In2Ga", "In3Ga"], "H_moves_Å": 0.98, "film's_change": {"furthest_move": "In by 0.45 Å"}, "hydrogen": [{"nearest_O_Å": 1.201, "next_O_Å": 1.25, "between_those_O_Å": 2.4, "nearest_O's_metals": "In at 2.10 Å (5 O), In at 2.16 Å (6 O), In at 2.28 Å (6 O)", "Bader_charge_e": 0.61}], "atoms_within_3.5_Å_of_the_moving_H_xyz": "H 0.00 0.00 0.00; O -0.18 1.16 -0.28; O 0.46 -1.15 -0.12; In 1.18 0.40 -1.77; O -1.89 -0.85 1.34; Ga -0.52 -2.06 1.46; Ga -0.46 -2.26 -1.41; In -2.00 1.72 0.61; O -0.93 1.37 2.45; In 1.17 0.69 2.70; O 0.15 -1.08 -2.83; O 0.70 -1.40 2.72; O 2.16 2.12 -1.14; In 0.75 3.23 -0.03; O 3.30 -0.08 -1.13; O 1.88 2.47 1.58", "imaginary_wavenumber_cm⁻¹": 936, "over_the_lowest_site_eV": {"r²SCAN": 1.12, "HSE06": 1.35, "DD-PBE0": 1.37, "HISS": 1.73, "HSE06, relaxed": 1.35}, "prefactor_from_r²SCAN's_lowest_site_THz": {"100 °C": 2700.0, "200 °C": 1100.0, "300 °C": 660.0, "400 °C": 480.0}, "share_of_the_network's_resistance_in_r²SCAN": {"100 °C": "0%", "400 °C": "1%"}, "sets_the_barrier_in": ["DD-PBE0"]}], "long-range_barrier_eV": {"r²SCAN": 1.33, "HSE06": 1.36, "DD-PBE0": 1.37, "HISS": 1.54, "HSE06, relaxed": 1.36}, "its_range_across_methods": {"eV": 0.21, "percent_of_their_mean": 15}, "that_barrier_plus_the_lowest_site's_formation_energy_eV": {"r²SCAN": -0.17, "HSE06": -0.07, "DD-PBE0": 0.27, "HISS": 0.39, "HSE06, relaxed": -0.03}, "level_(+1/−1)_between_the_lowest_forms,_with_H⁻_alone_at_−1,_from_the_conduction_edge_eV": {"r²SCAN": 1.34, "HSE06": 1.23, "DD-PBE0": 0.89, "HISS": 0.89, "HSE06, relaxed": 1.2}, "that_level_with_the_lower_of_H⁻_and_a_hydroxyl_beside_two_trapped_electrons_eV": {"r²SCAN": 0.94, "HSE06": 0.84, "DD-PBE0": 0.52, "HISS": 0.47, "HSE06, relaxed": 0.81}, "methods_agree_on_that_one's_sign": true, "note_on_it": "In r²SCAN it rests on a shallow trap, whose electrons the band may take in a larger cell.", "diffusivity": {"100 °C": {"log10_of_D_in_cm²/s": {"r²SCAN": -17.9, "HSE06": -18.6, "DD-PBE0": -18.8, "HISS": -21.4, "HSE06, relaxed": -18.6}, "range_in_decades": 3.5, "log10_of_D_at_the_edge": "the same", "proton's_over_deuteron's_in_r²SCAN": 2.7}, "200 °C": {"log10_of_D_in_cm²/s": {"r²SCAN": -14.4, "HSE06": -15.0, "DD-PBE0": -15.1, "HISS": -17.0, "HSE06, relaxed": -14.9}, "range_in_decades": 2.6, "log10_of_D_at_the_edge": "the same", "proton's_over_deuteron's_in_r²SCAN": 2.1}, "300 °C": {"log10_of_D_in_cm²/s": {"r²SCAN": -12.2, "HSE06": -12.6, "DD-PBE0": -12.7, "HISS": -14.2, "HSE06, relaxed": -12.5}, "range_in_decades": 2.0, "log10_of_D_at_the_edge": "the same", "proton's_over_deuteron's_in_r²SCAN": 1.8}, "400 °C": {"log10_of_D_in_cm²/s": {"r²SCAN": -10.5, "HSE06": -10.9, "DD-PBE0": -11.0, "HISS": -12.2, "HSE06, relaxed": -10.9}, "range_in_decades": 1.6, "log10_of_D_at_the_edge": "the same", "proton's_over_deuteron's_in_r²SCAN": 1.6}}, "Arrhenius_fit_of_D": {"activation_energy_eV": {"r²SCAN": 1.23, "HSE06": 1.27, "DD-PBE0": 1.28, "HISS": 1.54, "HSE06, relaxed": 1.28}, "log10_of_D0_in_cm²/s": {"r²SCAN": -1.3, "HSE06": -1.4, "DD-PBE0": -1.4, "HISS": -0.7, "HSE06, relaxed": -1.3}}, "notes": ["The defect was undone at 52 minima of charge +1, and the film gained under 0.05 eV at each."], "run_times": ["rough r²SCAN relaxations of a search, in our DFT code, 53 runs (180 atoms): 45 to 348 s each on 4 vCPUs (AMD EPYC, Intel Xeon).", "rough r²SCAN searches for saddles, from guesses or nudged elastic bands, with their descents, in our DFT code, 240 runs (181 atoms): 92 to 7,157 s each on 4 vCPUs (AMD EPYC, Intel Xeon).", "rough r²SCAN nudged elastic bands with twice the images, and their saddles and descents, in our DFT code (181 atoms): 1,055 s on 8 vCPUs (AMD EPYC).", "rough r²SCAN searches for saddles, from guesses or nudged elastic bands, with their descents, in our DFT code, 31 runs (181 atoms): 123 to 1,197 s each on 8 vCPUs (AMD EPYC, Intel Xeon).", "rough r²SCAN relaxations of a search, in our DFT code, 5 runs (180 atoms): 24 to 57 s each on 8 vCPUs (AMD EPYC, Intel Xeon).", "r²SCAN relaxation and single point, in our DFT code, 7 runs (181 atoms): 218 to 967 s each on 8 vCPUs (AMD EPYC, Intel Xeon).", "single points in HSE06, DD-PBE0, HISS, with the search for lower states, in our DFT code, 11 runs (181 atoms): 771 to 1,456 s each on 16 vCPUs (AMD EPYC, Intel Xeon).", "HSE06 relaxation and single point, in our DFT code, 5 runs (181 atoms): 547 to 1,830 s each on 16 vCPUs (AMD EPYC, Intel Xeon).", "the whole cell's rough r²SCAN force constants, by finite differences, in our DFT code, 19 runs (181 atoms): 151 to 240 s each on one H100.", "single points in HSE06, DD-PBE0, HISS, with the search for lower states, in our DFT code, 17 runs (181 atoms): 40 to 109 s each on one H100.", "HSE06 relaxation and single point, in our DFT code, 2 runs (181 atoms): 27 to 32 s each on one H100.", "the whole cell's rough r²SCAN force constants, by finite differences, in our DFT code, 9 runs (181 atoms): 9,445 to 24,822 s each on 4 vCPUs (AMD EPYC, Intel Xeon).", "r²SCAN saddle search and single point, in our DFT code, 21 runs (181 atoms): 239 to 736 s each on 8 vCPUs (AMD EPYC, Intel Xeon).", "HSE06 saddle search and single point, in our DFT code, 5 runs (181 atoms): 869 to 2,318 s each on 16 vCPUs (AMD EPYC, Intel Xeon).", "HSE06 saddle search and single point, in our DFT code, 16 runs (181 atoms): 32 to 64 s each on one H100.", "the molecule H₂ in each method, in our DFT code (2 atoms): 61 s on one H200."]}